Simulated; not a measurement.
{"formula": "Zr12AuIn3", "space_group": "P4/mmm", "property": "orbital make-up of the electronic states", "method": {"name": "r²SCAN, with Löwdin's projections of the states", "program": "our DFT code", "known_error": "In our tests on 61 crystals, our DFT code and VASP agreed within 0.05 eV on a centre and 1 point on a share nine times in ten, but another choice of orbitals often changes a share by 10 to 60% of itself, and typically moves a centre by 0.1 eV, or by 0.3 for an early metal's d and 0.7 for a metal's p."}, "notes": ["Our DFT code projects the states on free atoms' orbitals, made orthogonal by Löwdin's method, and our own script averages over energy, so counts and shares are approximate.", "A shell's centre is the mean energy of the middle 80% of its filled states, over all its element's atoms, and its marks are the means around their 10% and 90% points. Its count includes its share of the bonds, so a formally empty shell has one too.", "Energies are from the Fermi level, and states are counted down to −12 eV, or −17 for Zr 4d, In 5s and In 5p. A shell may have gaps between its marks, so its centre is a mean and needn't be a level. Weight in a distant band can pull a mark far out, and the centre too.", "Densities of states are of both spins, and are converged to about 5%, except beside narrow peaks and in dips. Those at the Fermi level are averaged over about 0.1 eV, so beside a steep edge they take in its tail.", "The rest of the states lies in shells that aren't named, such as most elements' outer s, or in no orbital, as between the atoms. Most metals' empty p shells aren't projected on, so their neighbours' counts and shares take in part of that weight.", "These states are calculated without spin–orbit coupling, which would split Au 5d and In 5p."], "structure": {"cell": {"a": 4.438, "c": 17.796}, "sites": [["Zr", "1a", 0, 0, 0], ["Zr", "1b", 0, 0, 0.5], ["Zr", "2g", 0, 0, 0.2464], ["Zr", "4i", 0, 0.5, 0.1213], ["Zr", "4i", 0, 0.5, 0.3741], ["Au", "1c", 0.5, 0.5, 0], ["In", "1d", 0.5, 0.5, 0.5], ["In", "2h", 0.5, 0.5, 0.2466]], "relaxed_in": "r²SCAN", "starting_structure": "a calculated one from the Alexandria database"}, "values": {"filled_shells": {"Zr 4d": {"electrons_per_atom": 3.1, "centre_eV": -1.38, "lower_mark_eV": -3.8, "upper_mark_eV": -0.3}, "Au 5d": {"electrons_per_atom": 9.5, "centre_eV": -4.84, "lower_mark_eV": -5.1, "upper_mark_eV": -3.9}, "In 5s": {"electrons_per_atom": 1.1, "centre_eV": -6.26, "lower_mark_eV": -7.1, "upper_mark_eV": -4.4}, "In 5p": {"electrons_per_atom": 2.5, "centre_eV": -2.28, "lower_mark_eV": -3.8, "upper_mark_eV": -0.9}}, "states_at_the_fermi_level_per_eV_per_atom": 0.9, "mean_states_per_eV_per_atom_in_ranges_from_the_fermi_level": {"−1.5 to 0 eV": 1.06, "−0.3 to 0 eV": 0.97, "0 to 0.3 eV": 0.72, "0 to 1.5 eV": 0.93}, "shares_at_the_fermi_level_percent": {"Zr 4d": 84, "In 5p": 4, "Au 5d": 1, "the rest": 11}, "states_at_the_fermi_level_per_eV_per_atom_of_its_element": {"Zr 4d": 1.01, "Au 5d": 0.14, "In 5s": 0.015, "In 5p": 0.18}}, "ground_state": {"method": "r²SCAN", "program": "our DFT code", "energy_above_hull_meV_per_atom": 28, "magnetic_order": "none"}, "notes_on_the_results": {"notes": ["Within 1.5 eV of the Fermi level the density of states, per eV and atom and averaged over about 0.1 eV, is highest (1.66) at +0.70 eV. It stays above half of that from +0.38 to +0.97 eV. Within 1.5 eV of the Fermi level it is lowest (0.29) at the upper end of that range."]}, "run_times": {"this_property": ["Our DFT code, r²SCAN single point with density of states (16 atoms, 192 k-points, 900-point k-mesh for the density of states): 39 s on 16 vCPUs (AMD EPYC)."]}}